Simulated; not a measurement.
{"formula": "Cs3U2O6(PO4)", "space_group": "C2/c", "property": "band gap", "method": {"name": "HSE06, without phonons or spin–orbit coupling, but for the values that name the coupling", "program": "dft"}, "notes": ["The change that spin–orbit coupling makes to the gap is from HSE06 made self-consistent with it.", "Coordinates of k are in the reciprocal axes of the conventional cell."], "structure": {"cell": {"a": 13.662, "b": 8.174, "c": 12.469, "beta": 114.49}, "sites": [["Cs", "4a", 0, 0, 0], ["Cs", "8f", 0.2027, 0.2117, 0.3179], ["U", "4b", 0, 0.5, 0], ["U", "4c", 0.25, 0.25, 0], ["P", "4e", 0, 0.737, 0.25], ["O", "8f", 0.0422, 0.3683, 0.676], ["O", "8f", 0.0695, 0.3331, 0.4577], ["O", "8f", 0.0936, 0.1546, 0.8334], ["O", "8f", 0.1477, 0.3606, 0.0708], ["O", "8f", 0.2427, 0.057, 0.0735]], "relaxed_in": "r²SCAN", "starting_structure": "a calculated one from the Materials Project"}, "values": {"band_gap_eV": 4.29, "gap_type": "direct", "valence_top_at": "Γ", "conduction_bottom_at": "Γ", "least_direct_gap_eV": 4.29, "band_gap_with_spin_orbit_eV": 3.71, "least_direct_gap_with_spin_orbit_eV": 3.71}, "ground_state": {"method": "r²SCAN", "program": "dft", "energy_above_hull_meV_per_atom": 0, "band_gap_eV": 2.51, "band_gap_with_spin_orbit_eV": 2.03, "magnetic_order": "none"}, "notes_on_the_results": {"notes": ["The conduction bands are as low at the zone-boundary point k = (0.5, 0.5, −0.5), to within 0.01 eV.", "A uranyl group also absorbs light from about 2.5 eV (Skrodzki et al., 2018, Sci. Rep. 8, 11629), by an excitation within the group, which a band gap leaves out."]}, "run_times": {"this_property": ["HSE06 single point with band energies (32 atoms, 18 k-points, bands at 6 k-points): 4.3 min on 32 vCPUs (AMD EPYC).", "HSE06 single point with band energies (32 atoms, 9 k-points, bands at 1 k-point): 4.5 min on 16 vCPUs (Intel Xeon).", "HSE06+SOC single point with band energies (32 atoms, 9 k-points, bands at 1 k-point): 16 min on 32 vCPUs (AMD EPYC).", "Together these used 12 vCPU-hours."]}}